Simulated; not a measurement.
{"property": "energy of a planar fault", "host": "Ru", "host_structure": "fcc", "fault": "twin lamella three spacings thick on (1 1 1)", "series": ["The twin lamella three spacings thick on (1 1 1) in fcc crystals", "Planar faults in fcc Ru"], "definition": "The energy is the excess over the perfect crystal, for each unit of the fault's area. The energy is the whole inclusion's, with both its faces. A negative energy means that the faulted crystal lies below the perfect one.", "method": "r²SCAN, with plane waves and PAW, in a periodic cell of 12 atoms with no vacuum, and one fault in its 26 Å. The stacking defines the structure, so none was searched for. The atoms and the cell relaxed along the normal, keeping the threefold symmetry. The plane waves faded out smoothly about a cutoff of 450 eV, with Gaussian smearing of 0.2 eV, and energies are taken to zero width. It was relaxed on 23×23×3 k-points, and its energy is on 41×41×5. The DFT code's search for lower electronic states ran on each final structure, and included magnetic ones. PBEsol, RPBE and LDA repeated it as single points on r²SCAN's structures, at 360, 360 and 360 eV. The structures were scaled by 0.996 for PBEsol, 1.012 for RPBE and 0.990 for LDA, which brings the pure host to that functional's own volume. There is no spin–orbit coupling, and no vibration or temperature. Neighbours are listed out to 3.27 Å, or to 1.22 times the nearest one's distance if that is more.", "known_errors": "Against measured intrinsic faults in eight fcc metals, three of them from compilations, the median error was 7% (11 mJ/m²) in r²SCAN, 9% in PBEsol and 21% in RPBE. Other stackings weren't checked, nor any hcp metal but Co. Cells half as long again moved 14 faults' energies by 1.2 mJ/m² (0.5%) on average, and at most by 9 (2.5%). A metal's expansion is an estimate, corrected by the finer mesh's stress and a guessed stiffness, and can differ by 0.05 Å from its relaxed structure's.", "fault_energy_mJ_per_m2": {"r2SCAN": -548, "PBEsol": -518, "RPBE": -482, "LDA": -529}, "agreement": "The methods agree on the sign. They span 66, or 13% of their mean size.", "at_the_fault_r2SCAN": {"energy_for_each_cell_of_the_plane_meV": -212.4, "area_of_that_cell_ang2": 6.21, "on_the_coarser_mesh_mJ_per_m2": -535, "expansion_along_the_normal_ang": -0.09, "before_relaxing_mJ_per_m2": -383, "layers_by_cubic_or_hexagonal_stacking": "cccchcchcccc", "nearest_inequivalent_atoms": [{"element": "Ru", "height_ang": -5.39, "stacking": "cubic", "neighbours_ang": "3 Ru at 2.639, 6 Ru at 2.677, 3 Ru at 2.710", "bader_charge_e": -0.01}, {"element": "Ru", "height_ang": -3.25, "stacking": "hexagonal", "neighbours_ang": "3 Ru at 2.626, 3 Ru at 2.639, 6 Ru at 2.677", "bader_charge_e": 0.02}, {"element": "Ru", "height_ang": -1.13, "stacking": "cubic", "neighbours_ang": "3 Ru at 2.626, 6 Ru at 2.677, 3 Ru at 2.741", "bader_charge_e": -0.01}]}, "perfect_crystal_r2SCAN": {"space_group": "Fm-3m (225)", "unstrained_cell_to_which_the_indices_refer": {"a_ang": 3.786, "b_ang": 3.786, "c_ang": 3.786, "alpha": 90.0, "beta": 90.0, "gamma": 90.0}, "bulk_modulus_at_fixed_shape_and_sites_GPa": 332, "atoms": [{"element": "Ru", "neighbours_ang": "12 Ru at 2.677", "bader_charge_e": 0.0}]}, "structure_r2SCAN": {"space_group": "P-3m1 (164)", "cell_ang": [[2.677, 0.0, 0.0], [1.338, 2.318, 0.0], [0.0, 0.0, 26.14]], "atoms_ang": ["Ru 0.000 0.000 0.043", "Ru 2.677 1.545 2.235", "Ru 1.338 0.773 4.401", "Ru 0.000 0.000 6.628", "Ru 2.677 1.545 8.766", "Ru 0.000 0.000 10.889", "Ru 1.338 0.773 13.153", "Ru 2.677 1.545 15.276", "Ru 1.338 0.773 17.414", "Ru 0.000 0.000 19.641", "Ru 2.677 1.545 21.807", "Ru 1.338 0.773 23.999"]}, "run_times": ["r²SCAN relaxation of the perfect crystal, in the DFT code (1 atoms): 14 s on 8 vCPUs (AMD EPYC).", "r²SCAN relaxation of a fault, with single points of it and of the perfect crystal, in the DFT code, in which at least one calculation stopped for want of memory (12 atoms): 630 s on 16 vCPUs (AMD EPYC).", "PBEsol search for the perfect crystal's volume, in the DFT code (1 atoms): 8 s on 8 vCPUs (AMD EPYC).", "PBEsol single points on r²SCAN's structures, in the DFT code (12 atoms): 80 s on 16 vCPUs (AMD EPYC).", "RPBE search for the perfect crystal's volume, in the DFT code (1 atoms): 7 s on 8 vCPUs (AMD EPYC).", "RPBE single points on r²SCAN's structures, in the DFT code (12 atoms): 117 s on 16 vCPUs (AMD EPYC).", "LDA search for the perfect crystal's volume, in the DFT code (1 atoms): 4 s on 8 vCPUs (AMD EPYC).", "LDA single points on r²SCAN's structures, in the DFT code (12 atoms): 83 s on 16 vCPUs (AMD EPYC)."]}